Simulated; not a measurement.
{"what": "The least recoil energy that knocks AlBr₂ off a surface, as in sputtering and in the ion step of plasma atomic layer etching", "surface": "bare α-Al₂O₃(0001), then modified (O replaced by 2 Br: 7 in the cell, or 5.1 per nm²)", "kick": "It's given to the group AlBr₂, led by its Al, along the outward normal. All its atoms get the same velocity, whereas a real collision usually hits one. Of a recoil of the Al alone, only 14% would be the motion of the group as a whole, so its threshold could be quite different.", "series": "Other records change the material, its ending, the modifier, its coverage, the kicked atoms or the angle.", "method": "Born–Oppenheimer molecular dynamics in plane-wave PAW DFT, with r²SCAN in VASP, a cutoff of 400 eV and no dipole correction. It has Γ alone, Gaussian smearing of 0.08 eV, whose free energy it follows, and the PAW files Al, Br and O.", "search": "The kicked atoms are given one common velocity, and the rest start still, at 0 K. Velocity Verlet moves them on VASP's forces, with no thermostat and a time step that keeps each move under about 0.1 Å. As bonds stretch, the electrons are solved again from spin-polarised starts, and a lower state is taken. A trial near the threshold then goes back to about where that state became the lower. The energy that it still gains is added to the outward motion of the kicked atoms and their ligands. A trial ends once the leading atom has turned back, or has come clear, with whatever it carries, by 2.5 Å more than the covalent radii's sum and at least 4 Å, or by 0.8 Å less once it's over the whole slab and pulled by under 0.2 eV/Å. One that does neither in 1.6 ps or 700 steps, or that nears the slab's next image, counts as not leaving. One that is clear counts as leaving if it has energy to spare. That is its kinetic energy along the normal, less the binding that remains and the numerical drift of the total energy, of which a hot molecule, or one with atoms that weren't kicked, is charged only its rise's share. The binding comes from the slab and the fragment calculated apart, each neutral and as it stands. Kicks are tried until one that takes it off and one that doesn't lie within 6%. That assumes that a stronger kick never does less, which can fail where the atom runs into others or can take them with it. Where that seemed likely, a weaker kick was tried too.", "limits": "This is one site and one direction, and counts only the first flight. What leaves is taken to be neutral, and the electrons stay in their lowest state that was found. Their total spin is free to change, which a real flight may be too quick for, and would then cost more. There are no vibrations, which would spread the threshold, and no spin–orbit coupling, which would lower it for a heavy open-shell atom. It isn't the ion energy at which sputtering begins, since an ion passes on only part of its energy, and that has to be turned outwards.", "check_against_measurements": "Three thresholds in r²SCAN were checked against electron-beam damage. A threshold's largest part is the energy to free an atom, which was checked by 24 elements' cohesive energies, without zero-point or spin–orbit terms. In r²SCAN those are a mean of 0.36 eV (6%) off, and the differences between elements 0.51 eV (25%), of which 94% have the right sign. The three thresholds meet the marks that were set beforehand, and those differences miss theirs, of 20%. Neither check has a surface of this sort, so it's unchecked.", "slab": "Al₅₆Br₁₄O₇₇, over 137 Å². The slab was cut from the bulk crystal, with 4 Al–O₃–Al layers, of which the lowest is held. Its back is bare and relaxed. The modified layer is the lowest, in r²SCAN+rVV10 in our DFT code, of those that learned potentials proposed after 57,783 trial structures. A plasma leaves a layer that is less ordered, and often thicker. Its lattice is r²SCAN+rVV10's, from our DFT code. Its free atoms were relaxed in r²SCAN in VASP, to a largest force of 0.02 eV/Å.", "threshold_in_r²SCAN": {"eV": 2.94, "between_eV": [2.899, 2.997], "found": "where the spare energy vanishes, by interpolation", "the_Al_leaves_just_above_it_as": "AlBr₃"}, "the_kicked_atoms": {"about": "In r²SCAN, before the kick. Bonds are judged by distance, up to 1.25 times the covalent radii's sum, but none is counted between a compound's cations, and only one for an H on a non-metal. Bader's charges scatter by about 0.1 e between like atoms.", "kicked_mass_Da": 186.8, "depth_of_the_Al_under_the_highest_atom_Å": 1.26, "bonds_to_the_rest_Å": {"Al–Br": [2.4, 2.41]}, "bonds_within_the_group_Å": {"Al–Br": [2.24, 2.24]}, "Bader_charges_e": {"the_kicked_Al": 2.28, "the_whole_group": 0.76, "mean_of_the_atoms_that_hold_it": {"Br": -0.79}}, "the_slab's_gap_on_these_k_points_eV": 3.48}, "frozen_removal_energy": {"about": "The energy to take the kicked atoms far away with every atom frozen, theirs and the slab's, as single points on the r²SCAN structure. The slab and the free atoms are each neutral, and each the lowest that a few starting spins led to. The other methods start from r²SCAN's electronic states, and only rVV10 has long-range dispersion. Nothing relaxes, so it's more than a desorption energy.", "eV": {"r²SCAN": 4.32, "r²SCAN+rVV10": 4.54, "PBEsol": 4.23, "RPBE": 3.58, "HSE06": 4.37}, "the_methods": "agree that it costs energy", "spread_eV": 0.96, "spread_%_of_r²SCAN's": 22.2, "moments_in_r²SCAN_μB": {"free AlBr₂": 1, "the slab that is left": 0.99}}, "trials_in_r²SCAN": [{"kick_eV": 2.623, "outcome": "AlBr₃ comes clear, but would fall back", "after_fs": 1340, "steps_calculated": 448, "highest_rise_of_the_group's_centre_Å": 1.56, "binding_that_remains_eV": 0.01, "spare_eV": -0.02, "drift_of_the_total_energy_%_of_the_kick": 50.2}, {"kick_eV": 2.767, "outcome": "AlBr₃ comes clear, but would fall back", "after_fs": 413, "steps_calculated": 139, "highest_rise_of_the_group's_centre_Å": 1.64, "binding_that_remains_eV": 0.17, "spare_eV": -0.14, "drift_of_the_total_energy_%_of_the_kick": 5.8}, {"kick_eV": 2.804, "outcome": "AlBr₃ comes clear, but would fall back", "after_fs": 410, "steps_calculated": 138, "highest_rise_of_the_group's_centre_Å": 1.68, "kinetic_energy_along_the_normal_eV": 0.06, "binding_that_remains_eV": 0.16, "spare_eV": -0.12, "drift_of_the_total_energy_%_of_the_kick": 5.4}, {"kick_eV": 2.899, "outcome": "AlBr₃ comes clear, but would fall back", "after_fs": 395, "steps_calculated": 133, "highest_rise_of_the_group's_centre_Å": 1.82, "kinetic_energy_along_the_normal_eV": 0.11, "binding_that_remains_eV": 0.19, "spare_eV": -0.1, "drift_of_the_total_energy_%_of_the_kick": 5.8}, {"kick_eV": 2.997, "outcome": "AlBr₃ leaves", "after_fs": 272, "steps_calculated": 92, "highest_rise_of_the_group's_centre_Å": 1.86, "kinetic_energy_along_the_normal_eV": 0.24, "binding_that_remains_eV": 0.06, "spare_eV": 0.16, "drift_of_the_total_energy_%_of_the_kick": 3.2}, {"kick_eV": 3.394, "outcome": "AlBr₃ leaves", "after_fs": 236, "steps_calculated": 80, "highest_rise_of_the_group's_centre_Å": 2.16, "kinetic_energy_along_the_normal_eV": 0.66, "binding_that_remains_eV": 0.07, "spare_eV": 0.56, "drift_of_the_total_energy_%_of_the_kick": 2.8}, {"kick_eV": 3.811, "outcome": "AlBr₃ leaves", "after_fs": 221, "steps_calculated": 75, "highest_rise_of_the_group's_centre_Å": 2.38, "kinetic_energy_along_the_normal_eV": 1.09, "binding_that_remains_eV": 0.07, "spare_eV": 0.99, "drift_of_the_total_energy_%_of_the_kick": 2.3}, {"kick_eV": 6.351, "outcome": "AlBr₃ leaves", "after_fs": 193, "steps_calculated": 66, "highest_rise_of_the_group's_centre_Å": 3.17, "kinetic_energy_along_the_normal_eV": 3.01, "binding_that_remains_eV": 0.07, "spare_eV": 2.88, "drift_of_the_total_energy_%_of_the_kick": 1.8}], "the_slowest_flight_that_left": {"about": "In r²SCAN, after the kick of 2.997 eV. The rise, the kinetic energy and the pull are along the normal, for the centre of mass of the kicked atoms with any ligands that hung on them, less any that have broken away. Their moment is that within the PAW spheres, which hold only part of it.", "columns": ["fs", "rise_Å", "kinetic_energy_eV", "the_cell's_potential_energy_eV", "pull_back_eV_per_Å", "moment_μB"], "rows": [[32.04, 0.54, 2.28, 0.58, 2.08, 0.0], [68.04, 1.01, 1.2, 1.23, 2.34, 0.0], [134.04, 1.51, 0.22, 1.85, 0.5, 0.0]], "hardest_pull_eV_per_Å": 2.35, "at_a_rise_of_Å": 0.98, "as_AlBr₃_comes_clear": {"angle_from_the_normal_deg": 40, "kinetic_energy_of_its_sideways_motion_eV": 0.17, "kinetic_energy_of_its_rotation_and_vibration_eV": 0.45, "kinetic_energy_of_the_slab_eV": 0.37, "largest_move_of_an_atom_of_the_slab_Å": 1.56}}, "tests_of_the_method": {"The frozen removal energy in r²SCAN on a shifted 2×2 mesh": {"eV": 4.33, "difference_eV": 0.0, "difference_%": 0.1}}, "structure": {"about": "In Å, with atoms counted from 0.", "cell": [[12.576, 0.0, 0.0], [-6.288, 10.891, 0.0], [0.0, 0.0, 26.8]], "symbols": ["Al", "Al", "Al", "Al", "Al", "Al", "Al", "O", "O", "O", "O", "O", "O", "O", "O", "O", "O", "O", "O", "O", "O", "O", "O", "O", "O", "O", "O", "O", "Al", "Al", "Al", "Al", "Al", "Al", "Al", "Al", "Al", "Al", "Al", "Al", "Al", "Al", "O", "O", "O", "O", "O", "O", "O", "O", "O", "O", "O", "O", "O", "O", "O", "O", "O", "O", "O", "O", "O", "Al", "Al", "Al", "Al", "Al", "Al", "Al", "Al", "Al", "Al", "Al", "Al", "Al", "Al", "O", "O", "O", "O", "O", "O", "O", "O", "O", "O", "O", "O", "O", "O", "O", "O", "O", "O", "O", "O", "O", "Al", "Al", "Al", "Al", "Al", "Al", "Al", "Al", "Al", "Al", "Al", "Al", "Al", "Al", "O", "O", "O", "O", "O", "O", "O", "O", "O", "O", "O", "O", "Al", "Al", "Al", "Al", "Al", "Al", "Al", "O", "O", "Br", "Br", "Br", "Br", "Br", "Br", "Br", "Br", "Br", "Br", "Br", "Br", "Br", "Br"], "positions": [[0.001, 0.0, 2.0], [-0.897, 4.668, 2.0], [-1.796, 9.335, 2.0], [3.594, 3.112, 2.0], [2.696, 7.78, 2.0], [8.085, 1.556, 2.0], [7.187, 6.224, 2.0], [-3.37, 9.925, 2.137], [2.019, 3.702, 2.137], [1.121, 8.369, 2.137], [6.511, 2.146, 2.137], [5.612, 6.814, 2.137], [11.002, 0.59, 2.137], [-2.472, 5.258, 2.137], [3.871, 1.453, 2.137], [2.972, 6.121, 2.137], [2.074, 10.788, 2.137], [7.464, 4.565, 2.137], [6.565, 9.233, 2.137], [-0.621, 3.009, 2.137], [-1.519, 7.677, 2.137], [1.299, 1.069, 2.137], [0.401, 5.737, 2.137], [-0.498, 10.404, 2.137], [4.892, 4.181, 2.137], [3.994, 8.848, 2.137], [9.383, 2.625, 2.137], [-4.091, 7.293, 2.137], [0.899, 2.594, 3.002], [0.001, 7.261, 3.002], [5.39, 1.038, 3.002], [4.492, 5.705, 3.002], [3.594, 10.373, 3.002], [8.984, 4.149, 3.002], [-4.49, 8.817, 3.002], [2.708, 0.512, 3.28], [1.81, 5.206, 3.287], [0.901, 9.834, 3.292], [6.277, 3.639, 3.271], [5.372, 8.284, 3.298], [10.781, 2.076, 3.11], [-2.694, 6.755, 3.277], [0.624, 4.048, 4.249], [-0.318, 8.72, 4.248], [5.106, 2.478, 4.268], [4.211, 7.147, 4.306], [9.674, 1.042, 4.347], [8.694, 5.575, 4.293], [-4.765, 10.278, 4.275], [-0.318, 1.633, 4.355], [-1.14, 6.288, 4.25], [4.271, 0.065, 4.276], [3.395, 4.701, 4.25], [2.508, 9.46, 4.296], [7.87, 3.189, 4.256], [6.973, 7.841, 4.309], [2.263, 2.094, 4.284], [1.404, 6.8, 4.29], [6.804, 0.541, 4.267], [5.901, 5.22, 4.295], [5.015, 9.919, 4.232], [10.444, 3.546, 4.332], [-3.106, 8.33, 4.292], [0.037, -0.065, 5.162], [-0.842, 4.744, 5.17], [-1.815, 9.344, 5.174], [3.616, 3.109, 5.156], [2.721, 7.764, 5.415], [8.019, 1.565, 5.14], [7.146, 6.229, 5.211], [1.0, 2.597, 5.643], [0.052, 7.337, 5.603], [5.344, 1.023, 5.628], [4.485, 5.697, 5.635], [3.609, 10.278, 5.629], [8.872, 4.192, 5.64], [-4.483, 8.801, 5.64], [-0.561, 3.266, 6.373], [-1.506, 7.904, 6.455], [3.83, 1.652, 6.439], [2.983, 6.247, 6.456], [8.471, 0.137, 6.522], [7.426, 4.805, 6.545], [6.554, 9.462, 6.444], [1.054, 0.995, 6.535], [0.189, 5.694, 6.424], [-0.705, 10.269, 6.438], [4.731, 4.059, 6.49], [3.893, 8.763, 6.453], [9.176, 2.519, 6.382], [8.309, 7.128, 6.503], [-3.205, 9.782, 6.503], [2.26, 3.61, 6.419], [1.273, 8.361, 6.404], [6.709, 2.029, 6.388], [5.763, 6.692, 6.551], [11.2, 0.488, 6.399], [-2.309, 5.059, 6.392], [2.674, 0.551, 7.626], [1.789, 5.194, 7.178], [0.895, 9.893, 7.262], [6.28, 3.549, 7.434], [5.342, 8.373, 7.413], [10.795, 2.103, 5.722], [-2.606, 6.684, 7.186], [-0.035, 0.007, 7.715], [-0.87, 4.549, 7.85], [-1.856, 9.303, 7.788], [3.677, 3.03, 7.731], [5.59, 10.438, 13.559], [8.084, 1.585, 7.71], [7.126, 6.27, 7.852], [2.408, 2.097, 8.618], [6.985, 0.412, 8.462], [5.133, 9.898, 8.672], [-2.999, 8.103, 8.646], [-4.828, 10.47, 8.617], [0.782, 4.522, 8.518], [5.185, 2.565, 8.548], [8.447, 5.81, 9.109], [3.241, 4.473, 8.812], [7.735, 3.077, 8.543], [6.69, 7.838, 8.575], [-1.653, 5.972, 8.543], [1.806, 3.491, 9.516], [-2.66, 6.639, 9.842], [5.459, 0.953, 9.254], [4.546, 5.272, 9.68], [4.585, 9.855, 10.345], [7.678, 4.333, 9.736], [-4.587, 8.845, 9.21], [6.104, 5.024, 8.825], [-2.15, 10.85, 8.593], [5.413, 0.971, 11.508], [1.473, 3.567, 11.717], [-4.318, 3.793, 11.811], [4.857, 4.935, 11.859], [6.268, 11.313, 11.421], [-1.458, 6.241, 11.711], [3.994, 11.707, 14.484], [2.642, 10.889, 10.755], [4.692, 13.454, 9.105], [-4.252, 8.306, 11.41], [7.368, 9.914, 14.822], [0.06, 8.563, 9.186], [4.715, 8.488, 12.463], [3.603, 7.445, 9.366]], "held_atoms": [0, 1, 2, 3, 4, 5, 6, 7, 8, 9, 10, 11, 12, 13, 14, 15, 16, 17, 18, 19, 20, 21, 22, 23, 24, 25, 26, 27, 28, 29, 30, 31, 32, 33, 34], "kicked_atoms": [109, 139, 143], "direction_of_the_kick": [0, 0, 1], "moves_of_over_0.2_Å_by_the_end_of_the_trial_at_2.997_eV": {"Al 106": [0.1, 0.17, -0.08], "Al 109": [-0.49, -0.87, 2.6], "O 114": [0.22, 0.73, 0.47], "Al 128": [0.25, 1.52, 0.28], "Br 137": [-0.33, 0.16, 1.17], "Br 139": [-0.33, -0.34, 1.92], "Br 140": [0.16, -0.19, 0.55], "Br 142": [-0.25, 0.1, 0.06], "Br 143": [0.0, -0.62, 1.56], "Br 145": [-0.35, -0.31, 2.18], "Br 146": [0.36, 0.22, 0.08]}}, "run_times": ["r²SCAN relaxation in VASP (147 atoms): 1,116 s on 32 vCPUs (AMD EPYC).", "single point in VASP (r²SCAN), 12 runs (143 to 147 atoms): 100 to 1,333 s each on 32 vCPUs (AMD EPYC, Intel Xeon).", "single points of a free atom or molecule in VASP, in several spin states (r²SCAN), 9 runs (3 to 4 atoms): 49 to 652 s each on 16 vCPUs (AMD EPYC, Intel Xeon).", "a leg of a r²SCAN trajectory in VASP, 24 runs (147 atoms): 237 to 4,926 s each on 32 vCPUs (AMD EPYC, Intel Xeon).", "single points in VASP (r²SCAN, r²SCAN+rVV10, PBEsol, RPBE), 2 runs (144 to 147 atoms): 318 to 531 s each on 32 vCPUs (AMD EPYC, Intel Xeon).", "single points of a free atom or molecule in VASP, in several spin states (r²SCAN, r²SCAN+rVV10, PBEsol, RPBE) (3 atoms): 92 s on 16 vCPUs (AMD EPYC).", "r²SCAN single point in VASP, with Bader's charges by critic2 (147 atoms): 319 s on 32 vCPUs (AMD EPYC).", "single points in VASP (r²SCAN, HSE06), 2 runs (144 to 147 atoms): 974 to 1,594 s each on 32 vCPUs (AMD EPYC, Intel Xeon).", "single points of a free atom or molecule in VASP, in several spin states (r²SCAN, HSE06) (3 atoms): 78 s on 16 vCPUs (Intel Xeon)."]}